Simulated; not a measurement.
{"formula": "RbKCdBr4", "space_group": "P2_1/m", "property": "electric field gradients and quadrupole couplings", "method": {"name": "r²SCAN+rVV10", "program": "dft", "known_error": "In our tests on 74 crystals, 83 quadrupole couplings of various elements lay typically 10% from the measured ones, and within 25% four times in five, though small ones can be far off."}, "notes": ["The gradients are for atoms at rest. Vzz is the tensor's principal value of largest size. A coupling is the size of eQVzz/h, for the isotope's tabulated quadrupole moment Q (Stone, IAEA, INDC(NDS)-0833, 2021). A site's number counts its element's sites in the structure's order.", "The remaining notes are on the crystal's structure and ground state.", "The gap of a halide in r²SCAN+rVV10 is typically 25 to 35% too narrow, by our tests."], "caution": "Some of these results are doubtful; see the notes after them.", "structure": {"cell": {"a": 7.552, "b": 7.484, "c": 9.215, "beta": 107.8}, "sites": [["Rb", "2e", 0.2523, 0.25, 0.4418], ["K", "2e", 0.2736, 0.25, 0.9406], ["Cd", "2e", 0.7312, 0.25, 0.8129], ["Br", "2e", 0.9176, 0.25, 0.6196], ["Br", "2e", 0.934, 0.25, 0.0951], ["Br", "4f", 0.5089, 0.0112, 0.2446]], "relaxed_in": "r²SCAN+rVV10", "starting_structure": "a calculated one from the Alexandria database"}, "values": {"sites": {"Rb": {"Vzz_1e21_V_per_m2": -1.6, "asymmetry": 0.26, "isotope": "87Rb", "quadrupole_coupling_size_MHz": 5.17, "highest_NQR_line_MHz": 2.61}, "K": {"Vzz_1e21_V_per_m2": -0.85, "asymmetry": 0.87, "isotope": "39K", "quadrupole_coupling_size_MHz": 1.24, "highest_NQR_line_MHz": 0.695}, "Cd": {"Vzz_1e21_V_per_m2": 2.88, "asymmetry": 0.32}, "Br1": {"Vzz_1e21_V_per_m2": 22.9, "asymmetry": 0.06, "Vzz_axis": "towards a neighbouring Cd", "isotope": "79Br", "quadrupole_coupling_size_MHz": 171, "highest_NQR_line_MHz": 85.6}, "Br2": {"Vzz_1e21_V_per_m2": 23.1, "asymmetry": 0.05, "Vzz_axis": "towards a neighbouring Cd", "isotope": "79Br", "quadrupole_coupling_size_MHz": 172, "highest_NQR_line_MHz": 86.2}, "Br3": {"Vzz_1e21_V_per_m2": 17.9, "asymmetry": 0.11, "Vzz_axis": "towards a neighbouring Cd", "isotope": "79Br", "quadrupole_coupling_size_MHz": 134, "highest_NQR_line_MHz": 67.1}}}, "ground_state": {"method": "r²SCAN+rVV10", "program": "dft", "energy_above_hull_meV_per_atom": 41, "magnetic_order": "none"}, "notes_on_the_results": {"notes": ["By Löwdin's projections, Br1's p orbital along the axis of Vzz holds 1.79 electrons, and the two across it 1.95 each on average; Br2's p orbital along the axis of Vzz holds 1.79 electrons, and the two across it 1.95 each on average; Br3's p orbital along the axis of Vzz holds 1.81 electrons, and the two across it 1.94 each on average. These counts move charge from anions to cations, so they compare only between sites with like neighbours, and to about 0.03 electron. In our tests an imbalance of under 0.2 electron followed the gradient poorly.", "Where the asymmetry is near 1, Vzz's sign and axis say little."]}, "run_times": {"this_property": ["r²SCAN+rVV10 single point with electric field gradients (14 atoms, 90 k-points): 6 s on 16 vCPUs (AMD EPYC).", "r²SCAN+rVV10 single point (14 atoms, 90 k-points): 21 s on 16 vCPUs (Intel Xeon).", "Together these used 7.2 vCPU-minutes."]}}